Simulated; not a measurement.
{"formula": "AgPa2NbO8", "space_group": "I-4", "property": "spin–orbit splittings at the band edges", "method": {"name": "r²SCAN with spin–orbit coupling", "program": "our DFT code", "known_error": "In our tests on 11 semiconductors with no atom heavier than tellurium, r²SCAN's split-off energies were typically 5% under the measured ones (in Carrier and Wei, arXiv:cond-mat/0403409), while its gaps are usually too narrow, and its spin splittings have had only one test against measurement (Sakano et al., arXiv:1205.3005)."}, "notes": ["The bands, and so the gap, were made self-consistent with spin–orbit coupling, with no atom moved.", "Coordinates of k are in the reciprocal axes of the conventional cell.", "The remaining notes are on the crystal's structure and ground state.", "Few compounds of Pa have been made, so a missing competing phase is likelier than usual.", "Where empty 5f levels set the gap, that in r²SCAN can be far narrower than a hybrid functional's, and we haven't tested it against measurement.", "With spin–orbit coupling a gap in r²SCAN is usually too narrow, so it needn't be nearer the real one than the gap without."], "caution": "Some of these results are doubtful; see the notes after them.", "structure": {"cell": {"a": 5.385, "c": 10.89}, "sites": [["Ag", "2a", 0, 0, 0], ["Pa", "2b", 0, 0, 0.5], ["Pa", "2c", 0, 0.5, 0.25], ["Nb", "2d", 0, 0.5, 0.75], ["O", "8g", 0.1837, 0.2835, 0.3924], ["O", "8g", 0.1906, 0.2774, 0.6562]], "relaxed_in": "r²SCAN", "starting_structure": "a calculated one from the Alexandria database"}, "values": {"r²SCAN_gap_without_the_coupling_eV": 2.12, "r²SCAN_gap_with_the_coupling_eV": 1.93, "valence_top_at": "near k = (0.02, 0.06, 1)", "conduction_bottom_at": "near k = (0.47, 0.04, 0.01)", "valence_spin_splitting_meV": 25, "valence_spin_splitting_coefficient_α_eV_Å": 0.17, "conduction_spin_splitting_meV": 36}, "ground_state": {"method": "r²SCAN", "program": "our DFT code", "energy_above_hull_meV_per_atom": 37, "magnetic_order": "none"}, "repeats": [{"of": "a study of the band edges with spin–orbit coupling", "report": ["VASP calculated the crystal again in r²SCAN with spin–orbit coupling, self-consistently and with no atom moved. VASP's levels were taken at the k-points of our DFT code's edges. The bands without the coupling are our DFT code's, and so is the finding of which levels have opposed spins.", "Band gap with the coupling: 1.88 eV, indirect, from a point near k = (0.02, 0.06, 1) to a point near k = (0.47, 0.04, 0.01). At the valence edge's k-point the direct gap is only 100 meV wider. Here k is in the reciprocal axes of the conventional cell.", "Without the coupling, neither edge is a threefold level that lies clear of the other bands, so no split-off energy is given.", "Spins at the valence edge: the band's two branches lie 25 meV apart. The edge lies 0.077 Å⁻¹ from the zone-boundary point k = (0, 0, 1), where time reversal makes them meet, and 7.0 meV higher than the band there. Near that point they part by 2αk, with a linear coefficient α of 0.18 eV Å across [0 0 1] and next to nothing along it.", "Spins at the conduction edge: the band's two branches lie 37 meV apart. The edge is a valley away from the k-points at which time reversal makes them meet, so it has no linear coefficient."]}], "notes_on_the_results": {"notes": ["r²SCAN's gap with the coupling, 1.93 eV, is well under HSE06's with spin–orbit coupling, 3.29, which can make the spin splittings many times too large.", "Without the coupling, neither edge is a threefold level that lies clear of the other bands, so no split-off energy is given.", "Spins at the valence edge: the band's two branches lie 25 meV apart. The edge lies 0.077 Å⁻¹ from the zone-boundary point k = (0, 0, 1), where time reversal makes them meet, and 6.9 meV higher than the band there. Near that point they part by 2αk, with a linear coefficient α of 0.17 eV Å across [0 0 1] and next to nothing along it. The spins turn the opposite way to k as k goes round the point, in Dresselhaus's pattern. Their component along any one axis makes up at most 50% of their squared length, with each direction of k weighted by its splitting squared. Rashba's pattern makes up 0% of the spins' squared length, with the same weights.", "Spins at the conduction edge: the band's two branches lie 36 meV apart. The edge is a valley away from the k-points at which time reversal makes them meet, so it has no linear coefficient. Of such points the band comes nearest to the edge at the zone-boundary point k = (0.5, 0, 0.5), 25 meV higher, near which its branches part by 2αk, with α of 0.15 eV Å roughly along [1 −1 −1], 0.08 roughly along [1 −3 1], and next to nothing at right angles to both."]}, "run_times": {"this_property": ["Our DFT code, r²SCAN+SOC single point with band energies (12 atoms, 75 k-points, with a search for the band edges over many further k-points): 15 s on 16 vCPUs (AMD EPYC)."]}}